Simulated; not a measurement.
{"formula": "Zr2FeCo3", "space_group": "P6_3/mmc", "property": "relaxed structure and formation energy", "method": {"name": "r²SCAN", "program": "dft", "known_error": "On magnetic metals in our tests, it missed measured formation enthalpies by 0.08 eV per atom and volumes by 2% on average. Its competing phases and elements may have used any of our builds. Put on one zero, their energies agreed within 0.13 meV per atom in nine of ten, but about one magnetic run in fifty ended in another state."}, "notes": ["A learned potential took the relaxation's first steps, and DFT finished it. No distortion of lower symmetry was looked for, except any that an order of spins or orbitals brings, so the crystal may be unstable against one.", "The hull is built from a list of measured and predicted phases of these elements, in the same method. Most of those were relaxed by a learned potential and then loosely by DFT, which in a few left the potential's cell as it was.", "In our tests the cohesive energies of 22 transition metals missed by 0.4 eV per atom on average, and a compound carries its elements' errors in proportion.", "The states at the Fermi level are averaged over about 0.1 eV.", "The formation energy is relative to ω-Zr (lower in r²SCAN than its usual form), ferromagnetic bcc Fe and ferromagnetic fcc Co (lower in r²SCAN than its usual form).", "r²SCAN puts the magnetic metals Cr, Fe and Co too low in energy beside many of their compounds, so one that has been made can seem unstable, most of all where that element is among its competing phases. In our tests, the formation energies of CoSb, Co₂P, Zr₂Co, HfCo₂, FeGe, FeSi and Cr₃Si lay about 0.1 to 0.2 eV per atom above measured ones, but those of Pt's alloys with Cr or Fe (CrPt₃, FePt, FePt₃ and Fe₃Pt) lay about as far below.", "r²SCAN can give a metal moments that are too large, or that the real one lacks, and can choose the wrong order."], "caution": "Some of these results are doubtful; see the notes after them.", "structure": {"cell": {"a": 5.033, "c": 7.783}, "sites": [["Zr", "4f", "1/3", "2/3", 0.0569], ["Fe", "2a", 0, 0, 0], ["Co", "6h", 0.8315, 0.663, 0.25]], "relaxed_in": "r²SCAN", "before_relaxation": {"source": "a calculated one from the Alexandria database", "space_group": "P6_3/mmc", "cell": {"a": 4.976, "c": 7.856}, "sites": [["Zr", "4f", "1/3", "2/3", 0.0612], ["Fe", "2a", 0, 0, 0], ["Co", "6h", 0.832, 0.664, 0.25]]}}, "values": {"formation_energy_eV_per_atom": -0.221, "energy_above_hull_meV_per_atom": 64, "cohesive_energy_eV_per_atom": 5.26, "band_gap_eV": 0.0, "states_at_fermi_level_per_eV_per_atom": 0.75, "unenhanced_sommerfeld_coefficient_mJ_per_K2_per_mol_of_atoms": 1.77, "density_g_per_cm3": 8.08, "volume_Å3_per_atom": 14.23, "magnetic_order": "antiferromagnetic", "kind_of_order_is_decided_in_this_method": true, "net_moment_μB_per_formula_unit": 0.0, "dimensions_of_bonding": 3, "is_polar": false, "nearest_neighbours_Å": {"Fe–Co": 2.44, "Zr–Co": 2.79}, "neighbours": {"Zr": "9 Co (3 at 2.79 and 6 at 2.93 Å), 3 Fe at 2.94 Å and 4 Zr (1 at 3.01 and 3 at 3.04 Å)", "Fe": "6 Co at 2.44 Å and 6 Zr at 2.94 Å [icosahedron]", "Co": "2 Fe at 2.44 Å, 4 Co (2 at 2.49 and 2 at 2.54 Å) and 6 Zr (2 at 2.79 and 4 at 2.93 Å) [icosahedron]"}, "shortest_distances_of_other_pairs_Å": {"Fe–Fe": 3.89}, "lowest_mixture_of_other_formulas": [{"formula": "ZrCo", "space_group": "Pm-3m", "share_of_atoms": 0.667, "formation_energy_eV_per_atom": -0.318, "structure_is_from": "the Materials Project"}, {"formula": "FeCo", "space_group": "Pm-3m", "share_of_atoms": 0.333, "formation_energy_eV_per_atom": -0.219, "structure_is_from": "the Materials Project"}], "energy_above_that_mixture_meV_per_atom": 64}, "notes_on_the_results": {"notes": ["Another structure of this formula, one from the Materials Project in space group R-3m, lies 4 meV per atom above the crystal, which counts as a tie, and has nearly the same volume.", "In its magnetic order, a distortion strains the crystal by up to 1.2% and shifts atoms by up to 0.01 Å, which is averaged out in the structure that is given."]}, "run_times": {"relaxation_and_ground_state": ["The learned potential PET-OMat, first guess at the structure, which DFT may not use (12 atoms): 7 s on 4 vCPUs (AMD EPYC).", "r²SCAN single point, 2 runs (12 atoms, spin-polarised): 23 s (75 k-points) and 36 s (320 k-points, light settings) on 4 vCPUs (AMD EPYC).", "r²SCAN relaxation, 3 runs (spin-polarised): from 18 s (12 atoms, 320 k-points, 6 steps) to 2.1 min (24 atoms, 120 k-points, 12 steps) on 16 vCPUs (AMD EPYC), summing to 3.2 min.", "r²SCAN single point, 6 runs (12 atoms, 320 k-points, light settings): from 11 s to 57 s (spin-polarised) on 4 vCPUs (AMD EPYC), summing to 3.0 min.", "r²SCAN single point, 23 runs (spin-polarised): from 17 s (24 atoms, 160 k-points, light settings) to 67 s (12 atoms, 320 k-points, light settings) on 16 vCPUs (AMD EPYC), summing to 12 min.", "r²SCAN single point with band energies (24 atoms, 350 k-points, bands at 137 k-points, spin-polarised): 91 s on 16 vCPUs (AMD EPYC).", "Together these used 4.8 vCPU-hours."]}}